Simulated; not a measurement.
{"formula": "CaUO4", "space_group": "R-3m", "property": "Bader charges", "method": {"name": "r²SCAN, with Bader's analysis of the density", "program": "our DFT code", "known_error": "In our tests on over 100 crystals, our DFT code's and VASP's mean charges of an element differed by 0.01 e in the median, and by about 0.3 e at most, in perchlorates, where our DFT code's match a calculation with all the electrons."}, "notes": ["A Bader charge is not an oxidation state: in a salt it's usually smaller, and in an alloy it also counts how the atoms share the space.", "Our own script averages the atoms' charges, and gives any maximum of the density on a bond between two like atoms of a non-metal or metalloid to those atoms.", "The values leave out spin–orbit coupling.", "The remaining notes are on the crystal's structure and ground state.", "Where empty 5f levels set the gap, that in r²SCAN can be far narrower than a hybrid functional's, and we haven't tested it against measurement.", "With spin–orbit coupling a gap in r²SCAN is usually too narrow, so it needn't be nearer the real one than the gap without."], "structure": {"cell": {"a": 3.874, "c": 17.617}, "sites": [["Ca", "3a", 0, 0, 0], ["U", "3b", 0, 0, 0.5], ["O", "6c", 0, 0, 0.137], ["O", "6c", 0, 0, 0.3884]], "relaxed_in": "r²SCAN", "starting_structure": "a calculated one from the Materials Project"}, "values": {"mean_charges_e": {"Ca": 1.63, "U": 3.0, "O": -1.16}, "mean_basin_volumes_Å3": {"Ca": 11.4, "U": 13.6, "O": 12.8}}, "ground_state": {"method": "r²SCAN", "program": "our DFT code", "energy_above_hull_meV_per_atom": 0, "magnetic_order": "none"}, "run_times": {"this_property": ["Our DFT code, r²SCAN single point with Bader charges (6 atoms, 500 k-points): 9 s on 4 vCPUs (AMD EPYC)."]}}